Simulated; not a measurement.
{"formula": "TiCrP", "space_group": "P-62m", "property": "phonon-limited electrical resistivity", "method": {"name": "An attempt at harmonic phonons and their coupling to the electrons by linear response in r²SCAN, without spin–orbit coupling, and then at the Boltzmann equation, whose result our own script scales to the converged plasma energy", "program": "dft", "known_error": "In our tests it gave 0.35 to 1.6 times the measured resistivities of 37 compounds, and typically 0.85 times."}, "notes": ["The remaining notes are on the crystal's structure and ground state.", "r²SCAN puts the magnetic metals Cr, Fe and Co too low in energy beside many of their compounds, so one that has been made can seem unstable, most of all where that element is among its competing phases."], "caution": "Some of these results are doubtful; see the notes after them.", "structure": {"cell": {"a": 6.378, "c": 3.235}, "sites": [["Ti", "3f", 0.4048, 0, 0], ["Cr", "3g", 0.7466, 0, 0.5], ["P", "1a", 0, 0, 0], ["P", "2d", "1/3", "2/3", 0.5]], "relaxed_in": "r²SCAN", "starting_structure": "a measured one from the Crystallography Open Database"}, "values": {"resistivity_300K_microohm_cm": null}, "ground_state": {"method": "r²SCAN", "program": "dft", "energy_above_hull_meV_per_atom": 5, "magnetic_order": "ferromagnetic"}, "notes_on_the_results": {"notes": ["Those differ slightly, which adds to the error of any difference between the runs, and can by itself fail a check.", "No value is given. The ground state has moments, which a run in PBEsol didn't keep, and this calculation is of the crystal without them.", "Its Fermi surface has features that are too fine for the mesh. There were 3 runs, in which the phonons' mesh, the k-points and the Fermi surface's mesh stood for supercells of the following widths. At 13, 38 and 89 Å, the Fermi surface wasn't well resolved, and λ was 0.24. At 13, 38 and 128 Å, the same happened. At 13, 38 and 166 Å, the Fermi surface wasn't well resolved, and λ was 0.23. No larger mesh was tried, by our limits on a calculation's memory and time. The run's numbers follow all the same. They may be far off.", "The DFT code relaxed the crystal again in r²SCAN, where its volume is 0.3% smaller. Linear response gave its harmonic phonons and their coupling to the electrons, on a mesh that stands for a supercell 13 Å wide. The electrons' smearing of 0.4 eV, with which the phonons were calculated, can hide a weak charge-density wave. For the sums over the Fermi surface, the phonons and their coupling were interpolated onto a much denser mesh.", "By the Boltzmann equation, phonons give a perfect crystal 62.9 μΩ cm at 300 K, as the inverse of its mean conductivity. It is 78.5 in the plane of a and b, and 45.0 along c.", "Carriers, in r²SCAN: a plasma energy of 2.08 eV, 0.54 states per eV per atom at the Fermi level, and a root mean square speed of 0.20 × 10⁶ m/s. The plasma energy is a root mean square over directions. It is 1.89 in the plane of a and b, and 2.42 along c.", "Scattering: λ = 0.23, and λ_tr = 0.24 with each collision counted by how much it turns the current. Half of λ_tr comes from phonons under 30.1 meV. The lifetime, by Drude's formula, is 18.0 fs.", "In μΩ cm, the resistivity is 1207 λ_tr over the square of the plasma energy in eV, times 0.88 for how fully 300 K excites the phonons, and times 1.06 for the rest: the current favours the states that scatter least, and the bands change within kT of the Fermi level. With only the temperature and the phonons' excitation changed, as in Ziman's formula, it rises by 0.413% per K at 300 K, and falls to 4.99 μΩ cm at 77 K, where that formula errs high. Half of the resistivity at 77 K comes from phonons under 23.2 meV.", "The mean free path, weighted by the current, is 4.22 nm. A square wire 8 nm wide along c, the best of three directions at right angles, would have 59.7 μΩ cm, if its walls scatter every electron diffusely. Wires in other directions may differ: in our two tests on cubic metals, they gave up to 7% more in NiAl, and about twice as much in ReO₃.", "By Drude's formula, the resistivity is scaled from the plasma energy on the Fermi surface's mesh to the converged one. The mean free path isn't scaled, and its change with the mesh isn't given. With an eighth of the points on the mesh for the Fermi surface, the resistivity comes out within 1%, and the wire's differs by under 1%. The density of states on the mesh for the Fermi surface is 17% below the converged one, so λ is probably about as much too low. The figure that is given for the states at the Fermi level is the converged one, and not the mesh's. These numbers are from the run at 13, 38 and 166 Å.", "The remaining notes are on the crystal's structure and ground state.", "The crystal lies 5 meV per atom above another structure of this formula, one built by analogy with a form of TiVP, in space group Pnma.", "DFT often gives a metal weak moments that the real one lacks, so this one's may not be real."]}, "run_times": {"this_property": ["r²SCAN single point, 2 runs (9 atoms): 4 s (112 k-points) and 19 s (960 k-points) on 4 vCPUs (AMD EPYC).", "r²SCAN relaxation (9 atoms, 432 k-points, 5 steps): 21 s on 4 vCPUs (AMD EPYC).", "r²SCAN DFPT electron–phonon coupling with its ground state, Boltzmann resistivity and Eliashberg equations, 2 runs (9 atoms, 432 k-points, 16-point q-mesh): 46 min (16,000-point fine k- and q-mesh) and 49 min (5,488-point fine k- and q-mesh) on 60 vCPUs (Intel Xeon).", "r²SCAN DFPT electron–phonon coupling with its ground state, Boltzmann resistivity and Eliashberg equations (9 atoms, 432 k-points, 16-point q-mesh, 35,152-point fine k- and q-mesh): 11 min on 60 vCPUs (AMD EPYC).", "Together these used 106 vCPU-hours."]}}